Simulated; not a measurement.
{"formula": "CsHgNiF6", "space_group": "Imma", "property": "magnetic ground state among collinear orders", "method": {"name": "r²SCAN+U (U = 2.4 eV on Ni)", "program": "dft", "known_error": "On oxides and halides with a U in our tests, it told rightly whether a magnet has a net moment or is an antiferromagnet in 158 of 184, missed measured ordered moments by 0.3 μB on average, and gave an order to 10 of 11 that really have none. Its competing phases and elements may have used any of our builds. Put on one zero, their energies agreed within 0.13 meV per atom in nine of ten, but about one magnetic run in fifty ended in another state."}, "notes": ["The moments are spins alone, and a site's is that within a sphere whose radius is about 0.4 of its atom's shortest bond.", "The values with spin–orbit coupling rest on a further run, with no atom moved and the spins started along c. All the others leave it out.", "In our tests on five chlorides and bromides, the gap in r²SCAN with a U was up to 1.5 eV too narrow. We have tested no fluoride, whose gap may be several eV too narrow."], "caution": "Some of these results are doubtful; see the notes after them.", "values": {"magnetic_order": "antiferromagnetic", "kind_of_order_is_decided_in_this_method": true, "net_moment_μB_per_formula_unit": 0.0, "site_moments_μB": {"Ni": [0.92, -0.92]}, "with_spin_orbit": {"sizes_of_spin_moments_μB": {"Ni": 0.92}}, "without_it_on_the_same_k_points": {"sizes_of_spin_moments_μB": {"Ni": 0.92}}, "list_of_orders": [{"order": "the ground state's order (spins opposed in all of the Ni–Ni pairs at 3.84 Å and none at 6.26 Å)", "energy_meV_per_magnetic_atom": -37}, {"order": "spins opposed in all of the Ni–Ni pairs at 3.84 Å and half at 6.26 Å", "energy_meV_per_magnetic_atom": -36}, {"order": "spins opposed in all of the Ni–Ni pairs at 3.84 Å and all at 6.26 Å", "energy_meV_per_magnetic_atom": -36}, {"order": "spins opposed in half of the Ni–Ni pairs at 3.84 Å and half at 6.26 Å", "energy_meV_per_magnetic_atom": -18.1}, {"order": "parallel spins", "energy_meV_per_magnetic_atom": 0}]}, "structure": {"cell": {"a": 7.534, "b": 7.707, "c": 9.976}, "sites": [["Cs", "4e", 0, 0.25, 0.653], ["Hg", "4c", 0.25, 0.25, 0.25], ["Ni", "4a", 0, 0, 0], ["F", "4e", 0, 0.25, 0.0476], ["F", "4e", 0, 0.25, 0.3571], ["F", "16j", 0.1707, 0.0214, 0.8726]], "relaxed_in": "r²SCAN+U (U = 2.4 eV on Ni)", "starting_structure": "a calculated one from the Alexandria database"}, "ground_state": {"method": "r²SCAN+U", "program": "dft", "energy_above_hull_meV_per_atom": 14}, "notes_on_the_results": {"notes": ["By their coarse meshes of k-points, the list's energies can be several meV off.", "Spins are opposed in all of the Ni–Ni pairs at 3.85 Å. The spins form alternating (010) layers, 3.9 Å apart. The pairs that F bridges at over 140° are Ni–F–Ni at 3.85 Å (152°), all opposed.", "This is the lowest state found from ten collinear starts. The list's distances and energies, per Ni, are from rougher runs with fewer k-points, on the structure relaxed from parallel spins. With the two compared states relaxed and with the full k-points, this state lies 42 meV per Ni below parallel spins. The list leaves out further states, from +0.5 up.", "The electrons with a U may settle in several states, and this is the lowest that a search found in this cell. A run that starts from free atoms' orbitals, with high parallel spins, ends instead in another insulating state with moments of 2.2 μB. That lies 35 meV per atom above the lowest state that a search of the orbitals finds, with both on a starting guess that a learned potential had relaxed and DFT hadn't."]}}